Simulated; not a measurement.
{"material": "amorphous SiO₂/largely crystalline HfO₂ with an oxide layer of 75% Sc and 25% Sm", "family": "dipole layers between amorphous silica and largely crystalline hafnia", "design": {"dopant": "Sm", "codopant": "Sc", "share": 75}, "added_cations_1e14_per_cm2": {"Sc": 5.44, "Sm": 1.81}, "method": "Learned potentials made this structure. NEP89 quenched the two films, and PET-MAD relaxed them, and then, with every mass set to 25 u, melted the middle of the stack at 5000 K, held it at 3200 K for 4.5 ps, cooled it to 1400 K in 9 ps and then to 100 K, and relaxed it. r²SCAN in our DFT code at 500 eV (PAW, Γ point, dipole correction) then relaxed it for up to 12 steps, towards 0.12 eV/Å. Atoms tagged 0 stayed where the potentials put them, and those tagged 2 moved as one body. The undoped stacks' and crystalline oxides' values were calculated beforehand in our DFT code, with the same PAW files. A threshold shift is the vacuum step of a blank, which is the same stack with a layer of HfO₂, less this stack's. The learned potential is poor for open 4f shells, so it melted Y in place of Sm, and only the DFT relaxation tells the two apart. There Sm is trivalent, with its 4f electrons held in the core, so their levels are left out of the gap.", "check_against_measurements": "This method missed its check: for six elements, differences between mean shifts were 0.32 V off, where 0.25 was allowed and predicting no change gives 0.44. That supports a large change's direction, and not its size. The other quantities are unchecked. Measured with Sc alone, in other stacks: −0.05 V for a whole film of its oxide, with fixed charge taken out (Adachi et al., ECS Transactions 11(4), 157, 2007). No measured shift was compared for Sm.", "limits": "There is no silicon channel, gate metal or fixed charge, and the layer was put at the interface by hand. The potentials have no explicit long-range electrostatics. PET-MAD's energies favour large dipoles more than r²SCAN's do, so it probably exaggerates differences between layers. The slab's free faces can set its gap. The melt's height is fixed by an assumed volume for each oxide, which the added thickness mostly repeats.", "note": "This is one small glass. Its step scatters from glass to glass by 0.6 to 1.2 V, depending on the layer, so only the mean of many is a prediction. A state's shares are as our DFT code divides it among the atoms, and another division would give other shares.", "caution": "Some of these results are doubtful; see the notes after them.", "zero_of_the_shifts": "The blank only adds HfO₂ to HfO₂, which should shift nothing, yet its vacuum step lies 0.26 ± 0.05 V from that of the stack with no layer, for an unknown cause. So the zero of these shifts is unsure by about that much, and those from the blank were mostly more negative than the measured ones. This layer's mean shift is negative from the blank and positive from the stack with no layer, so the calculation doesn't show which way it moves a threshold.", "threshold_shift_of_all_cells_V": {"mean": -0.193, "standard_error": 0.064, "cells": 128, "mean_from_the_stack_with_no_layer": 0.072}, "r2SCAN": {"vacuum_step_hafnia_less_silica_eV": -1.121, "slab_gap_eV": 4.257, "highest_filled_state_shares": {"O": 0.95, "Si": 0.02, "Hf": 0.02, "Sm": 0.01, "Sc": 0.01}, "lowest_empty_state_shares": {"O": 0.39, "Si": 0.0, "Hf": 0.6, "Sm": 0.0, "Sc": 0.0}, "threshold_shift_V": 0.353, "largest_force_left_eV_per_angstrom": 0.104, "dopants": {"Sc": {"effective_coordination_number": 5.05, "oxygen_bond_angstrom": 2.074, "share_of_its_oxygens_on_Si": 0.45, "share_of_its_oxygens_on_Hf": 0.5}, "Sm": {"effective_coordination_number": 5.8, "oxygen_bond_angstrom": 2.322, "share_of_its_oxygens_on_Si": 0.4, "share_of_its_oxygens_on_Hf": 0.6}}, "Si_O_Si_bridges": 42, "oxygens_on_one_Si": 12, "O_O_bonds": 0}, "structure_from_the_learned_potentials": {"cell_angstrom": [10.5, 10.5, 29.0], "elements": "O Si Si O O Si Si O O Si O O O O O O Si Si O O O O O Si O O O O O Si O O Si Si Si O O O O O Si O Si O O Si O Si O O O O O O Si Si Si O Si O Si O O O O O Si Si Si O O O O O Hf O O O O O Hf O Hf O Hf O O O O Hf O O O O O Hf O Hf Hf O Hf O O Hf Hf O O O O Hf O O Hf O O Hf Hf O Hf Hf O Hf Hf O O O Hf O O O O Hf O Hf O O Hf Hf O O O O O O O O O Sm O O Sm O O O Sc Sc Sc O Sc Sc Sc O O O", "tags": "10001001011011011111001100001111101001110010110010011001110010110010011122221221212122121122222112222121121211221221121211111121211221122211111111111111111111111111", "positions_angstrom": [[0.466, 3.07, 10.638], [0.858, 0.258, 6.586], [0.683, 7.931, 6.238], [0.767, 7.976, 7.868], [5.514, 2.181, 11.87], [5.648, 7.048, 6.493], [1.409, 3.101, 6.651], [6.003, 9.903, 14.582], [6.904, 7.275, 5.44], [3.026, 0.031, 10.667], [6.651, 10.338, 11.968], [8.52, 2.298, 8.114], [4.592, 0.125, 10.314], [6.499, 3.291, 14.223], [2.857, 6.079, 7.958], [2.973, 10.364, 12.293], [2.178, 6.706, 12.138], [5.291, 3.182, 13.143], [8.318, 8.368, 11.283], [2.238, 9.297, 9.97], [10.346, 3.455, 6.393], [1.143, 9.414, 5.704], [9.578, 0.77, 10.865], [9.354, 9.695, 11.28], [4.306, 6.373, 5.837], [8.108, 4.556, 6.892], [7.948, 8.412, 7.525], [8.141, 2.042, 5.64], [5.201, 4.647, 12.412], [7.653, 2.613, 9.473], [0.709, 6.587, 18.219], [2.041, 6.611, 10.48], [4.987, 6.024, 11.615], [8.178, 8.204, 5.904], [5.863, 0.85, 11.034], [1.36, 10.481, 8.109], [1.685, 6.778, 5.71], [2.429, 1.487, 10.309], [6.572, 8.801, 9.505], [1.638, 8.134, 12.74], [8.206, 0.493, 6.194], [6.148, 6.028, 7.641], [9.367, 7.705, 15.626], [6.993, 0.261, 7.289], [1.419, 5.487, 12.798], [2.215, 9.475, 13.422], [1.627, 2.932, 8.238], [8.802, 3.104, 6.717], [10.204, 9.088, 10.014], [5.395, 8.51, 7.222], [6.852, 3.969, 9.143], [8.441, 3.034, 10.829], [4.559, 5.936, 10.042], [9.749, 0.4, 6.708], [2.838, 5.842, 6.364], [1.843, 2.889, 9.824], [7.3, 7.537, 10.282], [6.353, 6.952, 11.52], [6.639, 9.308, 7.957], [1.596, 1.596, 6.018], [9.765, 2.304, 11.395], [2.412, 4.269, 6.078], [3.181, 9.438, 14.736], [6.749, 1.326, 9.751], [9.667, 7.594, 5.715], [8.064, 9.692, 5.199], [3.024, 5.707, 9.552], [0.899, 9.18, 8.959], [7.376, 5.182, 8.209], [7.923, 6.322, 9.354], [0.414, 1.29, 16.192], [2.798, 4.163, 10.016], [4.6, 6.538, 21.99], [4.27, 8.288, 23.8], [3.122, 10.038, 23.374], [7.079, 4.788, 23.754], [4.071, 2.498, 13.974], [9.524, 8.291, 23.798], [7.122, 10.042, 21.795], [0.842, 2.968, 18.162], [0.458, 1.288, 22.268], [0.873, 10.054, 18.175], [5.715, 4.788, 22.276], [8.535, 1.288, 19.891], [3.125, 3.038, 23.372], [1.827, 4.794, 23.75], [0.988, 4.338, 15.799], [7.128, 6.532, 21.793], [9.94, 2.486, 13.007], [7.392, 10.063, 19.584], [4.598, 3.038, 21.981], [4.596, 10.041, 21.99], [9.849, 6.542, 21.985], [1.826, 1.288, 23.74], [9.523, 4.794, 23.801], [2.18, 10.004, 19.734], [9.244, 9.891, 12.902], [8.378, 6.539, 23.378], [5.713, 1.291, 22.279], [9.521, 1.284, 23.796], [8.376, 3.04, 23.383], [6.043, 6.554, 18.232], [1.872, 3.042, 21.788], [2.126, 3.097, 19.73], [4.743, 4.851, 18.519], [7.128, 3.039, 21.796], [3.336, 4.757, 19.97], [9.848, 3.042, 21.992], [0.717, 1.271, 20.124], [10.022, 1.267, 18.388], [9.842, 10.039, 21.98], [7.082, 8.288, 23.746], [7.331, 2.961, 15.996], [1.872, 10.036, 21.787], [1.877, 6.538, 21.788], [7.419, 3.06, 19.49], [7.389, 6.502, 19.71], [4.267, 1.293, 23.8], [4.696, 8.171, 18.614], [3.125, 6.538, 23.376], [6.01, 4.728, 20.146], [4.539, 1.144, 18.048], [2.047, 6.451, 19.69], [3.537, 9.799, 18.066], [0.834, 4.757, 20.183], [3.261, 8.23, 20.028], [0.463, 4.793, 22.273], [3.233, 1.286, 19.701], [1.829, 8.29, 23.745], [8.731, 4.286, 15.684], [0.726, 8.335, 20.12], [8.376, 10.038, 23.376], [7.079, 1.293, 23.755], [10.123, 8.308, 18.295], [5.991, 8.34, 20.181], [4.269, 4.784, 23.795], [0.462, 8.292, 22.27], [5.711, 8.29, 22.276], [8.504, 8.195, 19.61], [5.994, 1.344, 19.68], [8.488, 4.894, 19.352], [6.076, 9.733, 18.0], [8.941, 7.007, 17.081], [3.138, 1.106, 16.348], [9.678, 6.714, 14.441], [0.133, 8.618, 16.206], [3.809, 6.809, 12.404], [9.923, 4.811, 17.489], [8.659, 2.71, 17.834], [6.258, 3.585, 17.799], [10.343, 4.743, 14.036], [1.032, 10.349, 14.111], [8.23, 1.226, 15.419], [8.18, 8.74, 15.185], [7.295, 9.08, 13.275], [9.863, 0.904, 14.32], [1.653, 10.114, 16.138], [3.551, 3.178, 17.936], [4.455, 0.7, 14.802], [1.934, 2.793, 16.451], [7.15, 10.197, 16.219], [3.542, 6.503, 18.129], [5.764, 1.342, 16.404], [8.733, 10.129, 17.937]]}, "structure_after_r2SCAN": {"cell_angstrom": [10.5, 10.5, 29.0], "elements": "O Si Si O O Si Si O O Si O O O O O O Si Si O O O O O Si O O O O O Si O O Si Si Si O O O O O Si O Si O O Si O Si O O O O O O Si Si Si O Si O Si O O O O O Si Si Si O O O O O Hf O O O O O Hf O Hf O Hf O O O O Hf O O O O O Hf O Hf Hf O Hf O O Hf Hf O O O O Hf O O Hf O O Hf Hf O Hf Hf O Hf Hf O O O Hf O O O O Hf O Hf O O Hf Hf O O O O O O O O O Sm O O Sm O O O Sc Sc Sc O Sc Sc Sc O O O", "tags": "10001001011011011111001100001111101001110010110010011001110010110010011122221221212122121122222112222121121211221221121211111121211221122211111111111111111111111111", "positions_angstrom": [[0.516, 2.964, 10.644], [0.858, 0.258, 6.586], [0.683, 7.931, 6.238], [0.767, 7.976, 7.868], [5.4, 2.071, 11.819], [5.648, 7.048, 6.493], [1.409, 3.101, 6.651], [5.928, 9.746, 14.38], [6.904, 7.275, 5.44], [3.1, -0.022, 10.603], [6.758, 10.315, 11.853], [8.52, 2.298, 8.114], [4.656, 0.029, 10.206], [6.413, 3.164, 14.096], [2.857, 6.079, 7.958], [3.125, 10.262, 12.23], [2.204, 6.678, 12.057], [5.174, 3.109, 13.063], [8.331, 8.278, 11.225], [2.257, 9.273, 9.937], [10.346, 3.455, 6.393], [1.143, 9.414, 5.704], [9.531, 0.68, 10.784], [9.341, 9.613, 11.244], [4.306, 6.373, 5.837], [8.108, 4.556, 6.892], [7.948, 8.412, 7.525], [8.141, 2.042, 5.64], [5.121, 4.588, 12.345], [7.652, 2.616, 9.456], [0.766, 6.466, 17.936], [2.056, 6.584, 10.414], [4.98, 5.994, 11.583], [8.178, 8.204, 5.904], [5.883, 0.792, 10.968], [1.36, 10.481, 8.109], [1.685, 6.778, 5.71], [2.524, 1.452, 10.28], [6.567, 8.758, 9.491], [1.59, 8.095, 12.583], [8.206, 0.493, 6.194], [6.148, 6.028, 7.641], [9.299, 7.543, 15.392], [6.993, 0.261, 7.289], [1.535, 5.423, 12.713], [2.25, 9.379, 13.284], [1.627, 2.932, 8.238], [8.802, 3.104, 6.717], [10.224, 9.014, 10.012], [5.395, 8.51, 7.222], [6.852, 3.969, 9.143], [8.485, 3.009, 10.789], [4.582, 5.918, 10.005], [9.749, 0.4, 6.708], [2.838, 5.842, 6.364], [1.894, 2.844, 9.813], [7.291, 7.49, 10.247], [6.362, 6.907, 11.508], [6.639, 9.308, 7.957], [1.596, 1.596, 6.018], [9.772, 2.191, 11.323], [2.412, 4.269, 6.078], [3.165, 9.211, 14.612], [6.741, 1.342, 9.706], [9.667, 7.594, 5.715], [8.064, 9.692, 5.199], [3.047, 5.669, 9.524], [0.899, 9.18, 8.959], [7.376, 5.182, 8.209], [7.951, 6.293, 9.338], [0.386, 1.092, 16.041], [2.836, 4.129, 10.006], [4.604, 6.328, 21.736], [4.273, 8.077, 23.547], [3.125, 9.828, 23.121], [7.082, 4.578, 23.5], [3.944, 2.452, 13.9], [9.526, 8.081, 23.544], [7.125, 9.831, 21.541], [0.883, 2.738, 17.922], [0.461, 1.078, 22.014], [0.873, 9.837, 17.94], [5.718, 4.577, 22.022], [8.53, 1.075, 19.676], [3.128, 2.828, 23.118], [1.83, 4.583, 23.497], [1.022, 4.134, 15.57], [7.131, 6.322, 21.539], [9.916, 2.307, 12.927], [7.402, 9.858, 19.355], [4.601, 2.828, 21.728], [4.599, 9.831, 21.736], [9.852, 6.332, 21.731], [1.829, 1.078, 23.487], [9.526, 4.583, 23.547], [2.177, 9.785, 19.495], [9.25, 9.76, 12.858], [8.381, 6.328, 23.124], [5.716, 1.08, 22.026], [9.524, 1.074, 23.542], [8.379, 2.829, 23.129], [6.048, 6.348, 17.98], [1.876, 2.832, 21.534], [2.146, 2.89, 19.484], [4.746, 4.653, 18.272], [7.131, 2.829, 21.543], [3.336, 4.557, 19.72], [9.852, 2.832, 21.739], [0.716, 1.056, 19.879], [10.028, 1.066, 18.147], [9.845, 9.828, 21.726], [7.084, 8.078, 23.493], [7.322, 2.785, 15.818], [1.876, 9.825, 21.534], [1.88, 6.328, 21.534], [7.416, 2.851, 19.28], [7.378, 6.305, 19.467], [4.27, 1.083, 23.546], [4.694, 7.962, 18.373], [3.128, 6.327, 23.122], [5.99, 4.527, 19.903], [4.524, 0.934, 17.84], [2.058, 6.256, 19.433], [3.526, 9.588, 17.842], [0.826, 4.561, 19.892], [3.273, 8.016, 19.798], [0.466, 4.582, 22.02], [3.226, 1.074, 19.478], [1.832, 8.08, 23.491], [8.711, 4.103, 15.484], [0.723, 8.135, 19.876], [8.379, 9.827, 23.123], [7.082, 1.082, 23.502], [10.105, 8.129, 18.052], [5.992, 8.119, 19.933], [4.272, 4.574, 23.541], [0.465, 8.082, 22.016], [5.714, 8.079, 22.022], [8.505, 7.991, 19.372], [5.985, 1.148, 19.456], [8.468, 4.686, 19.182], [6.063, 9.542, 17.787], [8.935, 6.831, 16.85], [3.119, 0.886, 16.147], [9.568, 6.596, 14.164], [0.054, 8.488, 15.926], [3.829, 6.837, 12.344], [9.967, 4.609, 17.317], [8.655, 2.505, 17.631], [6.266, 3.395, 17.576], [10.328, 4.579, 13.788], [1.126, 10.348, 13.919], [8.187, 1.041, 15.249], [8.054, 8.535, 15.016], [7.245, 8.922, 13.136], [9.858, 0.74, 14.225], [1.653, 9.909, 15.956], [3.568, 2.96, 17.706], [4.412, 0.564, 14.586], [1.972, 2.592, 16.2], [7.09, 10.028, 16.028], [3.543, 6.304, 17.883], [5.724, 1.163, 16.191], [8.724, 9.936, 17.707]]}, "notes_on_the_results": {"known_limit": "Where our DFT code holds a lanthanide's 4f shell in the core, it uses pslibrary's PAW files with an added f projector. That projector was set by agreement with VASP, so a repeat in VASP isn't wholly independent. "}, "run_times": ["melt and quench of 2 cells with the learned potential PET-MAD, 64 runs (164 atoms): 2,531 to 5,647 s each on 4 vCPUs (AMD EPYC, Intel Xeon).", "r²SCAN relaxation in our DFT code, 128 runs (164 atoms): 131 to 772 s each on 16 vCPUs (AMD EPYC, Intel Xeon).", "HSE06 single point in our DFT code, 4 runs (164 atoms): 539 to 1,003 s each on 16 vCPUs (AMD EPYC, Intel Xeon)."]}